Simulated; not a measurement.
{"formula": "Sr3As", "space_group": "R-3m", "property": "relaxed structure and formation energy", "method": {"name": "r²SCAN+rVV10", "program": "dft", "known_error": "On compounds with a large volume per atom in our tests, it missed measured formation enthalpies by 0.06 eV per atom and volumes by 1.7% on average. Its competing phases and elements may have used any of our builds. Put on one zero, their energies agreed within 0.13 meV per atom in nine of ten, but about one magnetic run in fifty ended in another state."}, "notes": ["A learned potential took the relaxation's first steps, and DFT finished it. No distortion of lower symmetry was looked for, except any that an order of spins or orbitals brings, so the crystal may be unstable against one.", "The hull is built from a list of measured and predicted phases of these elements, in the same method. Most of those were relaxed by a learned potential and then loosely by DFT, which in a few left the potential's cell as it was.", "The states at the Fermi level are averaged over about 0.1 eV.", "A label such as Sr1 counts that element's sites, in the structure's order.", "The formation energy is relative to fcc Sr (ferromagnetic in r²SCAN+rVV10, unlike the real metal; the moments lower that metal by about 8 meV per Sr atom) and grey As.", "Our list of phases has no other structure of this formula, so none was compared."], "caution": "Some of these results are doubtful; see the notes after them.", "values": {"formation_energy_eV_per_atom": -0.754, "energy_above_hull_meV_per_atom": 108, "cohesive_energy_eV_per_atom": 2.98, "band_gap_eV": 0.0, "states_at_fermi_level_per_eV_per_atom": 0.48, "unenhanced_sommerfeld_coefficient_mJ_per_K2_per_mol_of_atoms": 1.14, "density_g_per_cm3": 2.94, "volume_Å3_per_atom": 47.71, "magnetic_order": "ferromagnetic", "kind_of_order_is_decided_in_this_method": false, "net_moment_μB_per_formula_unit": 0.74, "dimensions_of_bonding": 3, "is_polar": false, "nearest_neighbours_Å": {"Sr–As": 3.06, "Sr–Sr": 4.12}, "neighbours": {"Sr1": "12 Sr (6 at 4.51 and 6 at 4.62 Å) [cuboctahedron]", "Sr2": "3 As at 3.06 Å and 12 Sr (3 at 4.12, 6 at 4.51 and 3 at 4.62 Å)", "As": "6 Sr at 3.06 Å [AsSr₆ octahedron, angles 85 to 95°]"}, "lowest_mixture_of_other_formulas": [{"formula": "Sr5As3", "space_group": "P6_3/mcm", "share_of_atoms": 0.667, "formation_energy_eV_per_atom": -1.293, "structure_is_from": "the Materials Project"}, {"formula": "Sr", "share_of_atoms": 0.333}], "energy_above_that_mixture_meV_per_atom": 108}, "structure": {"cell": {"a": 4.509, "c": 32.516}, "sites": [["Sr", "3a", 0, 0, 0], ["Sr", "6c", 0, 0, 0.2159], ["As", "3b", 0, 0, 0.5]], "relaxed_in": "r²SCAN+rVV10", "before_relaxation": {"source": "a calculated one from the Alexandria database", "space_group": "R-3m", "cell": {"a": 4.495, "c": 33.219}, "sites": [["Sr", "3a", 0, 0, 0], ["Sr", "6c", 0, 0, 0.2157], ["As", "3b", 0, 0, 0.5]]}}, "notes_on_the_results": {"notes": ["Through its 3 As, Sr2 shares edges with 3 Sr, and corners with 9 Sr (Sr–As–Sr 95 to 180°).", "The magnetic order is undecided, since no order with opposed spins was tried. DFT often gives a metal weak moments that the real one lacks, so this one's may not be real."]}, "run_times": {"relaxation_and_ground_state": ["The learned potential PET-MAD, first guess at the structure, which DFT may not use (4 atoms): 16 s on 4 vCPUs (AMD EPYC).", "r²SCAN+rVV10 single point, 4 runs (4 atoms): from 4 s (242 k-points, light settings) to 18 s (242 k-points, spin-polarised, light settings) on 4 vCPUs, summing to 43 s.", "r²SCAN+rVV10 relaxation, 3 runs (4 atoms): from 15 s (1,250 k-points, spin-polarised, 4 steps) to 19 s (1,250 k-points, 3 steps) on 16 vCPUs, summing to 50 s.", "r²SCAN+rVV10 relaxation (4 atoms, 256 k-points, 6 steps): 26 s on 4 vCPUs (Intel Xeon).", "r²SCAN+rVV10 single point with band energies (4 atoms, 1,250 k-points, bands at 144 k-points, spin-polarised): 21 s on 16 vCPUs (AMD EPYC).", "Together these used 25 vCPU-minutes."]}}